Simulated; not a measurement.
{"formula": "Ca3Co2Si4O14", "space_group": "C2/c", "property": "refractive index and optical absorption", "method": {"name": "r²SCAN+U by independent particles, moved to HSE06's gap, without excitons, local fields, phonons or spin–orbit coupling", "program": "dft", "known_error": "We have no test on magnets, and in our tests on 54 other crystals with direct gaps over 1.2 eV, it missed the refractive index measured below the gap by 3% on average."}, "notes": ["In a magnet one shift for all transitions is crude, and those within an ion's own shell, which colour many such crystals, are missing.", "The onsets share the error of HSE06's gap. In our tests on 44 magnetic insulators of 3d metals, HSE06 missed the measured gap, mostly an edge of absorption, by 0.7 eV on average, and was usually too wide.", "Coordinates of k are in the reciprocal axes of the conventional cell.", "The remaining notes are on the crystal's structure and ground state.", "In our tests on oxides, the gap in r²SCAN with a U missed measured ones by 0.5 eV on average, and was about as often too wide as too narrow.", "r²SCAN+U can choose the wrong magnetic order, or give one to a crystal that really has none."], "caution": "The crystal's structure or ground state is in some doubt; see the notes after the results.", "structure": {"cell": {"a": 16.82, "b": 7.617, "c": 9.99, "beta": 122.81}, "sites": [["Ca", "4e", 0, 0.3447, 0.25], ["Ca", "8f", 0.1973, 0.031, 0.4598], ["Co", "4a", 0, 0, 0], ["Co", "4e", 0, 0.7899, 0.25], ["Si", "8f", 0.1259, 0.3348, 0.6462], ["Si", "8f", 0.1761, 0.292, 0.1561], ["O", "8f", 0.0518, 0.3988, 0.6903], ["O", "8f", 0.0644, 0.0367, 0.7175], ["O", "8f", 0.086, 0.2032, 0.4968], ["O", "8f", 0.1029, 0.164, 0.0155], ["O", "8f", 0.1654, 0.4962, 0.0926], ["O", "8f", 0.1805, 0.2903, 0.32], ["O", "8f", 0.2203, 0.2651, 0.8157]], "relaxed_in": "r²SCAN+U (U = 2.3 eV on Co)", "starting_structure": "a calculated one from the Materials Project"}, "values": {"refractive_index_at_long_wavelengths": 1.82, "electronic_permittivity": 3.3, "refractive_index_at_589_nm": 1.88, "refractive_index_at_589_nm_by_polarisation": {"perpendicular to the bc plane": 1.8, "along b": 1.85, "along c": 1.99}, "birefringence_at_long_wavelengths": 0.122, "birefringence_at_589_nm": 0.189, "abbe_number": 12, "onset_of_direct_absorption_at_1_per_μm_eV": 2.87, "onset_above_band_gap_eV": 0.01, "onset_of_direct_absorption_at_10_per_μm_eV": 3.04, "direct_absorption_at_589_nm_per_μm": 0, "efficiency_of_an_ideal_solar_cell_0.5_μm_thick_by_direct_absorption_percent": 6.0}, "ground_state": {"method": "r²SCAN+U", "program": "dft", "energy_above_hull_meV_per_atom": 41, "magnetic_order": "ferromagnetic", "kind_of_order_is_decided_in_this_method": false}, "notes_on_the_results": {"notes": ["Every transition is moved up by 1.28 eV, which makes the least direct gap 2.87 eV, as in HSE06. That is also its band gap, to within 0.02 eV.", "The transition across r²SCAN+U's least direct gap, at a point near k = (0, 0.58, 0), is weak: its Kane energy 2|p|²/m is 0.07 eV, as a mean over polarisations. No transition at that point up to 3.0 eV higher has a mean Kane energy of 1 eV.", "Some polarisation reaches 1 per μm at 2.87 eV, and at 3.02 eV all of them do, a spread of 0.15 eV. The first polarisation lies at 17° from c and the last perpendicular to the bc plane, 75° apart.", "Up to 10 eV, the mean ε₂, smoothed by 0.1 eV, has peaks of 1.4 at 3.1 eV, 1.9 at 5.0 eV and 1.4 at 6.8 eV.", "Sunlight (AM1.5G) offers 2.7 mA/cm² above the band gap of 2.86 eV, of which a film 500 nm thick on a mirror, with no reflection at its front, absorbs 2.5. With only the radiative loss of a perfect absorber with that gap, a film's efficiency would be 6.0%.", "The remaining notes are on the crystal's structure and ground state.", "The magnetic order is undecided, since the lowest states are too close to rank with confidence."]}, "run_times": {"this_property": ["HSE06 single point with band energies, 2 runs (46 atoms, 16 k-points, bands at 4 k-points, spin-polarised): 78 s to 1.9 min each on 32 vCPUs (AMD EPYC).", "PBEsol+U single point, 2 runs (46 atoms, 9 k-points, spin-polarised): 26 s each on 4 vCPUs.", "PBEsol+U search for the lowest filling of the orbitals (46 atoms, 9 k-points, spin-polarised, light settings): 13 min on 4 vCPUs (AMD EPYC 9R45).", "r²SCAN+U single point with independent-particle optics (46 atoms, 72 k-points, 36-point k-mesh for the optics, 343 bands, k·p interpolation between the k-points, spin-polarised): 2.2 min on 16 vCPUs (AMD EPYC).", "r²SCAN+U single point with independent-particle optics (46 atoms, 72 k-points, 1 k-point for the optics, 112 empty bands, spin-polarised): 2.6 min on 16 vCPUs (AMD EPYC).", "Together these used 3.9 vCPU-hours."]}}